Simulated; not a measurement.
{"formula": "ZnF2", "space_group": "P4_2/mnm", "property": "the elastic constants, and the bulk, shear and Young's moduli, in a hybrid", "method": {"name": "small strains in a hybrid, starting from the crystal as relaxed in HSEsol", "program": "dft", "run_in": "HSEsol", "as_run": ["The DFT code strained the relaxed crystal in HSEsol. Its stresses are corrected for a coarse k-mesh by runs of r²SCAN."], "in_general": "The crystal is strained slightly along each independent direction, in the hybrid that relaxed it and its own magnetic order. Each cell's atoms are relaxed on a coarse k-mesh, and r²SCAN's change of stress on a fine one corrects for that, except in a magnetic or correlated insulator, or where a strain nearly closes r²SCAN's gap. The moduli are Hill's means at 0 K. The DFT code relaxes the crystal and each strained cell's atoms, and gives the stresses. Our own scripts combine them and fit the constants."}, "notes": ["The DFT code strained the relaxed crystal in HSEsol. Its stresses are corrected for a coarse k-mesh by runs of r²SCAN."], "values": {"bulk_modulus_in_GPa": 120, "shear_modulus_in_GPa": 40, "Young's_modulus_in_GPa": 109}, "structure": {"cell": {"a": 4.677, "c": 3.107}, "sites": [["Zn", "2a", 0, 0, 0], ["F", "4f", 0.3036, 0.3036, 0]], "relaxed_in": "HSEsol", "starting_structure": "a measured one from the Crystallography Open Database"}, "notes_on_the_results": {"notes": ["Elastic constants in GPa (atoms relaxed under strains of about 1%, x along a and y in the plane of a and b): C₁₁ = 139, C₁₂ = 105, C₁₃ = 99.0, C₃₃ = 215, C₄₄ = 39.5, C₆₆ = 89.2.", "A polycrystal, by Hill's mean: bulk modulus 120 GPa, shear modulus 40.5 GPa, Young's modulus 109 GPa, Poisson's ratio 0.35.", "Held at the hybrid's lattice and not its own, and with its atoms relaxed, r²SCAN gives a bulk modulus of 123 GPa and a shear modulus of 27.8 GPa."]}, "run_times": {"this_calculation": ["r²SCAN relaxation in a fixed cell for the elastic constants, 5 runs (6 atoms, 250 k-points): from 6 s (3 steps) to 27 s (8 steps) on 4 vCPUs (AMD EPYC), summing to 74 s.", "HSEsol relaxation in a fixed cell for the elastic constants, 4 runs (6 atoms, 54 k-points): from 11 s (3 steps) to 29 s (6 steps) on 16 vCPUs (AMD EPYC), summing to 84 s.", "r²SCAN single point for the elastic constants, 8 runs (6 atoms): from 1 s (54 k-points) to 3 s (250 k-points) on 4 vCPUs (AMD EPYC), summing to 19 s.", "Together these used 29 vCPU-minutes."]}}